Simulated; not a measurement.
{"formula": "Ba5Yb8Zn4O21", "space_group": "I4/m", "property": "relaxed structure and formation energy", "method": {"name": "r²SCAN", "program": "our DFT code", "known_error": "On oxides and halides in our tests, it missed measured formation enthalpies by 0.07 eV per atom and volumes by 1% on average. Its competing phases and elements may have used any of our builds. Put on one zero, their energies agreed within 0.13 meV per atom in nine of ten, but about one magnetic run in fifty ended in another state."}, "notes": ["A learned potential took the relaxation's first steps, and DFT finished it. No distortion of lower symmetry was looked for, except any that an order of spins or orbitals brings, so the crystal may be unstable against one.", "The values with spin–orbit coupling rest on a further run, with no atom moved and the spins started along c. All the others leave it out. In our tests on six compounds, our DFT code and VASP differed by 0.01 eV per atom on average in the coupling's effect on the formation energy.", "The hull is built from a list of measured and predicted phases of these elements, in the same method. Most of those were relaxed by a learned potential and then loosely by DFT, which in a few left the potential's cell as it was.", "A label such as Ba1 counts that element's sites, in the structure's order.", "The formation energy is relative to bcc Ba, fcc Yb, hcp Zn and O₂ molecules.", "Our list of phases has no other structure of this formula, so none was compared.", "r²SCAN binds trivalent Yb too weakly, by about 0.6 eV for each Yb atom beyond its usual error, and divalent YbCl₂ by 0.4, in our tests against measurement. It also puts Yb's filled 4f levels too high, which narrows the gap of a compound of divalent Yb or closes it.", "Beside the open 4f shell of trivalent Ce, Eu or Yb, the gap in r²SCAN usually opens at the 4f levels, and was 4 to 8 times too narrow in our tests on five oxides.", "r²SCAN can choose the wrong magnetic order, or give one to a crystal that really has none."], "caution": "Some of these results are doubtful; see the notes after them.", "structure": {"cell": {"a": 13.624, "c": 5.646}, "sites": [["Ba", "2a", 0, 0, 0], ["Ba", "8h", 0.1403, 0.4644, 0], ["Yb", "8h", 0.1678, 0.7513, 0], ["Yb", "8h", 0.3584, 0.5883, 0], ["Zn", "8h", 0.0411, 0.2497, 0], ["O", "2b", 0, 0, 0.5], ["O", "8h", 0.0383, 0.6294, 0], ["O", "16i", 0.0481, 0.8223, 0.2502], ["O", "16i", 0.1481, 0.2572, 0.2486]], "relaxed_in": "r²SCAN", "before_relaxation": {"source": "a measured one from the Crystallography Open Database", "space_group": "I4/m", "cell": {"a": 13.635, "c": 5.658}, "sites": [["Ba", "2a", 0, 0, 0], ["Ba", "8h", 0.1404, 0.4644, 0], ["Yb", "8h", 0.1677, 0.7518, 0], ["Yb", "8h", 0.3577, 0.5884, 0], ["Zn", "8h", 0.0413, 0.2498, 0], ["O", "2b", 0, 0, 0.5], ["O", "8h", 0.0376, 0.6291, 0], ["O", "16i", 0.0495, 0.8245, 0.2465], ["O", "16i", 0.1464, 0.2585, 0.2522]]}}, "values": {"formation_energy_eV_per_atom": -2.932, "energy_above_hull_meV_per_atom": 0, "cohesive_energy_eV_per_atom": 5.35, "band_gap_eV": 0.67, "gap_is_direct": false, "least_direct_gap_eV": 0.75, "density_g_per_cm3": 8.46, "volume_Å3_per_atom": 13.79, "magnetic_order": "antiferromagnetic", "kind_of_order_is_decided_in_this_method": false, "net_moment_μB_per_formula_unit": 0.0, "formation_energy_with_spin_orbit_eV_per_atom": -2.957, "band_gap_with_spin_orbit_eV": 0.63, "dimensions_of_bonding": 3, "is_polar": false, "nearest_neighbours_Å": {"Zn–O": 1.97, "Yb–O": 2.24, "Ba–O": 2.64}, "neighbours": {"Ba1": "10 O (2 at 2.82 and 8 at 2.88 Å)", "Ba2": "10 O at 2.64 to 3.20 Å", "Yb1 and Yb2": "7 O at 2.24 to 2.42 Å", "Zn": "5 O (1 at 1.97, 2 at 2.03 and 2 at 2.11 Å) [ZnO₅ square pyramid]", "O1": "4 Yb at 2.27 Å and 2 Ba at 2.82 Å", "O2": "1 Zn at 1.97 Å, 1 Yb at 2.42 Å and 4 Ba (1 at 2.64, 1 at 2.75 and 2 at 2.83 Å)", "O3 and O4": "1 Zn at 2.03 to 2.11 Å, 3 Yb at 2.24 to 2.38 Å and 2 Ba at 2.86 to 3.20 Å"}, "shortest_distances_of_other_pairs_Å": {"Yb–Zn": 2.85, "Yb–Yb": 3.22, "Ba–Zn": 3.22, "Ba–Yb": 3.42, "Ba–Ba": 3.94}, "lowest_mixture_of_other_formulas": [{"formula": "BaZnO2", "space_group": "P3_121", "share_of_atoms": 0.421, "formation_energy_eV_per_atom": -2.263, "structure_is_from": "the Materials Project"}, {"formula": "Yb2O3", "space_group": "Ia-3", "share_of_atoms": 0.395, "formation_energy_eV_per_atom": -3.469, "structure_is_from": "the Materials Project"}, {"formula": "BaYb2O4", "space_group": "Pnma", "share_of_atoms": 0.184, "formation_energy_eV_per_atom": -3.294, "structure_is_from": "the Materials Project"}], "energy_above_that_mixture_meV_per_atom": -3}, "measured": ["Measured at an unlisted temperature: a = 13.635 Å and c = 5.658 Å (Wong-Ng et al., Powder Diffraction 16, 131, 2001; COD 1526954). The relaxed volume is 0.4% smaller. In the measured cell, the relaxed fractional coordinates put every atom within 0.05 Å of its measured place.", "Measured: volume 13.84 Å³/atom (diffraction)."], "notes_on_the_results": {"notes": ["The lowest orders that were compared lie within 1 meV per magnetic atom of each other, so in this method the crystal would order only below about 10 K, if at all, unless other pairs of spins couple more strongly.", "Through its 10 O, Ba1 shares faces with 8 Yb, edges with 4 Yb and 4 Zn, and corners with 10 Ba. Through its 10 O, Ba2 shares faces with 4 Ba, 4 Yb and 3 Zn, edges with 1 Ba and 2 Yb, and corners with 4 Ba, 5 Yb and 1 Zn. Through its 7 O, Yb1 shares faces with 3 Ba and 1 Zn, edges with 2 Ba, 5 Yb and 1 Zn, and corners with 3 Ba, 2 Yb and 2 Zn. Through its 7 O, Yb2 shares faces with 3 Ba and 2 Yb, edges with 1 Ba, 3 Yb and 2 Zn, and corners with 2 Ba, 3 Yb and 2 Zn. Through its 5 O, Zn shares faces with 3 Ba and 1 Yb, edges with 1 Ba and 3 Yb, and corners with 1 Ba and 4 Yb.", "The relaxed crystal is itself among the listed phases, one from the Materials Project, and the Materials Project or the COD lists a sample in its space group.", "The magnetic order is undecided, since the lowest states are too close to rank with confidence.", "The band gap is indirect, from the zone-boundary point k = (1, 0, 0) to a point near k = (0.42, 0.42, 0.47). The least direct gap lies at the zone-boundary point k = (1, 0, 0). Here k is in the reciprocal axes of the conventional cell."]}, "run_times": {"relaxation_and_ground_state": ["The learned potential PET-MAD, first guess at the structure, which DFT may not use (38 atoms): 11 s on 4 vCPUs (AMD EPYC).", "Our DFT code, r²SCAN single point, 53 runs (spin-polarised): from 15 s (38 atoms, 24 k-points, light settings) to 89 s (38 atoms, 81 k-points) on 16 vCPUs (AMD EPYC), summing to 28 min.", "Our DFT code, r²SCAN single point (38 atoms, 24 k-points, light settings): 23 s on 4 vCPUs (AMD EPYC).", "Our DFT code, r²SCAN relaxation (38 atoms, 45 k-points, spin-polarised, 7 steps): 42 s on 16 vCPUs (AMD EPYC).", "Our DFT code, r²SCAN single point with band energies, 3 runs (38 atoms, spin-polarised): from 48 s (24 k-points, bands at 16 k-points) to 95 s (81 k-points, bands at 66 k-points) on 16 vCPUs (AMD EPYC), summing to 3.7 min.", "Our DFT code, r²SCAN+SOC single point with band energies (38 atoms, 24 k-points, bands at 16 k-points): 87 s on 16 vCPUs (AMD EPYC).", "Together these used 9.1 vCPU-hours."]}}